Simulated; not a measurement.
{"formula": "LaNbO4", "space_group": "C2/c", "property": "core-level binding energy in X-ray photoemission", "of": {"line": "La 3d5/2"}, "method": {"name": "HSE06 without the valence electrons' spin–orbit coupling, with a core electron taken out of one atom in a supercell of 72 atoms, and the valence electrons relaxed (ΔSCF)", "program": "dft", "known_error": "In our tests without moments, this calculation in HSE06 put 15 measured lines of elements past Ti too low by 0.4 to 2.8 eV, so only differences between one element's crystals should be set against measurements."}, "notes": ["The hole leaves the supercell charged. The DFT code adds 0.47 eV for its periodic images, with the electrons' permittivity of 4.2 to 4.6 that it gives in r²SCAN.", "Counted from the valence band's top, an energy tells as much of that top as of the atom's charge, and a spectrum that is counted from the Fermi level would lie higher.", "A real line of La is often split, since a hole can change the filling of the f shell or couple to it, and this gives only one energy for it.", "The energies are the calculation's own, with no measured line to set their scale. In the supercell, the DFT code's search for a lower state of the electrons was off. Satellites, vibrations and surfaces are left out.", "The remaining notes are on the crystal's structure and ground state.", "In a wide-gap oxide of Ti, V, Nb, Ta, Mo or W, the gap in r²SCAN is typically 0 to 15% below the measured edge of absorption, by our tests."], "values": {"binding_energy_from_the_valence_band_top_eV": 827.07, "counted_from": "the valence band's top"}, "structure": {"cell": {"a": 7.4, "b": 11.562, "c": 5.24, "beta": 131.51}, "sites": [["La", "4e", 0, 0.1287, 0.25], ["Nb", "4e", 0, 0.6069, 0.25], ["O", "8f", 0.1496, 0.2949, 0.6601], ["O", "8f", 0.2385, 0.4665, 0.1791]], "relaxed_in": "r²SCAN", "starting_structure": "a measured one from the Crystallography Open Database"}, "ground_state": {"method": "r²SCAN", "program": "dft", "energy_above_hull_meV_per_atom": 0, "magnetic_order": "none"}, "notes_on_the_results": {"notes": ["The same calculation in plain r²SCAN gives 829.40 eV. Part of that difference is the core's own, and alike in all of the element's crystals."]}, "run_times": {"this_property": ["HSE06 single point (12 atoms, 36 k-points): 27 s on 16 vCPUs (AMD EPYC).", "r²SCAN DFPT permittivity and Born charges with their ground state (12 atoms, 60 k-points, 96-point k-mesh for the field's response in a reduced basis): 73 s on 16 vCPUs (AMD EPYC).", "pydefect, image-charge correction: 2 s on 4 vCPUs (AMD EPYC).", "HSE06 ΔSCF core-level binding energy from a ground state and a spin-polarised core-hole run (72 atoms, 6 k-points): 38 min on 32 vCPUs (AMD EPYC).", "r²SCAN single point (12 atoms, 36 k-points): 3 s on 4 vCPUs (AMD EPYC).", "r²SCAN ΔSCF core-level binding energy from a ground state and a spin-polarised core-hole run (72 atoms, 6 k-points): 65 s on 16 vCPUs (AMD EPYC).", "Together these used 21 vCPU-hours."]}}